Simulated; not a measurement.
{"formula": "UPS", "space_group": "P4/nmm", "property": "plasma frequency and Fermi velocity", "method": {"name": "r²SCAN", "program": "The DFT code and BoltzTraP2 26.3.1", "known_error": "In our tests on 28 metals, its plasma frequencies missed the measured ones by 13% in the median and were mostly too high, most of all in the magnets Fe and FeSn, at 1.7 and 2.6 times the measured."}, "notes": ["BoltzTraP2 interpolated the bands from 1014 irreducible k-points. The sums over the Fermi surface are at 300 K, without spin–orbit coupling. The plasma frequency is Drude's, unscreened. All electrons are taken to have one mean free path λ, which isn't calculated. Correlations that make electrons heavier are left out.", "In reality an actinide's 5f bands are much changed by spin–orbit coupling and by correlation, which are left out, so these figures are only a rough guide wherever those bands reach the Fermi level.", "These are the figures of the magnetic order that is given, and can change much with that order.", "The remaining notes are on the crystal's structure and ground state.", "A real form can lie above another if it is made at high pressure or temperature. DFT can also misrank two forms, as r²SCAN puts rutile above anatase, and hcp Co above bcc.", "A partly filled 5f shell has several states in r²SCAN, and a calculation can end in one that is up to 0.1 eV per atom above the lowest, with another gap and another ranking of the magnetic orders. In our tests, r²SCAN's volumes for metals with moments on uranium ran from 4% too small to 7% too large.", "DFT can miss strong correlation in the 5f bands of uranium, so the real states at the Fermi level may be quite different.", "r²SCAN can give a metal moments that are too large, or that the real one lacks, and can choose the wrong order."], "caution": "The crystal's structure or ground state is in some doubt; see the notes after the results.", "values": {"plasma_frequency_eV": 3.94, "rms_fermi_velocity_1e5_m_per_s": 5.41, "resistivity_times_mean_free_path_1e-16_ohm_m2": 25.8, "lowest_plasma_frequency_eV": 0.64, "highest_plasma_frequency_eV": 4.8, "resistivity_times_mean_free_path_along_best_axis_1e-16_ohm_m2": 17.6, "resistivity_times_mean_free_path_along_worst_axis_1e-16_ohm_m2": 336, "spin_polarisation_of_current_percent": -79}, "structure": {"origin_choice": 2, "cell": {"a": 3.805, "c": 8.289}, "sites": [["U", "2c", 0.25, 0.25, 0.2703], ["P", "2a", 0.75, 0.25, 0], ["S", "2c", 0.25, 0.25, 0.6301]], "relaxed_in": "r²SCAN", "starting_structure": "a measured one from the Crystallography Open Database"}, "ground_state": {"method": "r²SCAN", "program": "dft", "energy_above_hull_meV_per_atom": 21, "magnetic_order": "ferromagnetic", "kind_of_order_is_decided_in_this_method": false}, "notes_on_the_results": {"notes": ["The plasma frequency is 4.80 eV in the ab plane and 0.64 along c, with a root mean square of 3.94.", "The resistivity times λ is 17.6 × 10⁻¹⁶ Ω m² in the ab plane and 336 along c, with a harmonic mean of 25.8.", "The mean plasma frequency is 1.27 eV for the majority spin and 3.73 eV for the minority spin, which add in squares. In these sums the two spins have 0.32 and 0.08 states per eV and atom, with root-mean-square velocities of 1.95 and 11.4 × 10⁵ m/s. With one relaxation time, the current's spin polarisation is 79%, in favour of the minority spin.", "The remaining notes are on the crystal's structure and ground state.", "The crystal lies 21 meV per atom above another structure of this formula, one from our own calculations in space group I4mm.", "The ground state's moments on uranium are the spins alone, without the orbital moments that spin–orbit coupling brings. The real moments on uranium, and their order, may be quite different, and in many such metals they vanish.", "The magnetic order is undecided, since the lowest states are too close to rank with confidence.", "Spin–orbit coupling takes the ground state's density of states at the Fermi level from 0.46 to 0.60 per eV per atom."]}, "run_times": {"this_property": ["r²SCAN single point with band energies, 7 runs (6 atoms, 784 k-points, spin-polarised): from 21 s (bands at 72 k-points) to 42 s (bands at 1,014 k-points) on 16 vCPUs (AMD EPYC), summing to 3.2 min.", "BoltzTraP2, band interpolation and Boltzmann transport, 4 runs (6 atoms, 10 bands): from 14 s (168 irreducible k-points) to 24 s (1,014 irreducible k-points) on 4 vCPUs (AMD EPYC), summing to 72 s.", "Together these used 56 vCPU-minutes."]}}